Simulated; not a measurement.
{"formula": "LiMnCrO4", "space_group": "Imma", "property": "band gap and magnetic moments under pressure", "method": {"name": "r²SCAN+U (U = 1.7 eV on Mn and 1 eV on Cr), from cells of slightly less and more volume with the shape and atoms relaxed, at 0 K", "program": "dft", "known_error": "In our tests of r²SCAN on nine mostly stiff crystals without moments, the gap's dE/d ln V was on average 1.0 eV from the measured one and its dE/dP 7 meV per GPa, though a soft crystal's error per GPa can be many times that, and those tests say nothing of a magnet's slopes."}, "notes": ["The remaining notes are on the crystal's structure and ground state.", "A non-collinear magnetic order, of which none was calculated, may be lower.", "In our tests on oxides, the gap in r²SCAN with a U missed measured ones by 0.5 eV on average, and was about as often too wide as too narrow.", "r²SCAN+U can choose the wrong magnetic order, or give one to a crystal that really has none."], "caution": "Some of these results are doubtful; see the notes after them.", "values": {"gap_slope_with_pressure_meV_per_GPa": 2.7, "gap_slope_with_log_volume_eV": -0.39, "least_direct_gap_slope_with_log_volume_eV": -0.46, "log_moment_slope_with_log_volume": 0.34, "hydrostatic_bulk_modulus_GPa": 141}, "structure": {"cell": {"a": 5.752, "b": 5.827, "c": 8.206}, "sites": [["Li", "4e", 0, 0.25, 0.6173], ["Mn", "4c", 0.25, 0.25, 0.25], ["Cr", "4a", 0, 0, 0], ["O", "8h", 0, 0.0307, 0.242], ["O", "8i", 0.2305, 0.25, 0.0193]], "relaxed_in": "r²SCAN+U (U = 1.7 eV on Mn and 1 eV on Cr)", "starting_structure": "a calculated one from the Alexandria database"}, "ground_state": {"method": "r²SCAN+U", "program": "dft", "energy_above_hull_meV_per_atom": 0, "band_gap_eV": 1.37, "magnetic_order": "antiferromagnetic"}, "notes_on_the_results": {"notes": ["With 2% less and more volume (steps of 0.02 in ln V), and the shape and atoms relaxed, in the same magnetic order, the pressure changes by +2.93 and −2.71 GPa, which is a bulk modulus of 141 GPa. Each 1% of volume changes a by 0.30%, b by 0.39% and c by 0.31%.", "The r²SCAN+U gap changes by +8 meV when squeezed and by −7 meV when stretched, so dE/d ln V is −0.39 eV and dE/dP is 2.7 meV per GPa.", "The least direct gap changes by +10 meV when squeezed and by −8 meV when stretched, so its dE/d ln V is −0.46 eV and its dE/dP is 3.2 meV per GPa.", "The integral of the spin density's size, which is 0.90 μB per atom, changes by −0.67% when squeezed and by +0.69% when stretched, so d ln m/d ln V is 0.34.", "A slope of under 1 eV in the volume is within the method's error, so even its sign is unsure."]}, "run_times": {"this_property": ["r²SCAN+U relaxation in a fixed cell, 6 runs (28 atoms, 150 k-points, spin-polarised): from 42 s (1 step) to 2.8 min (6 steps) on 16 vCPUs, summing to 11 min.", "r²SCAN+U single point with band energies, 3 runs (28 atoms, 150 k-points, bands at 49 k-points, spin-polarised): 57 to 69 s each on 16 vCPUs (Intel Xeon), summing to 3.1 min.", "Together these used 3.9 vCPU-hours."]}}